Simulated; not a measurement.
{"formula": "LaAsS3", "space_group": "Pna2_1", "property": "infrared spectrum", "method": {"name": "r²SCAN, from the harmonic vibrations at Γ and the Born charges", "program": "dft", "known_error": "In our tests of r²SCAN on 200 measured infrared and Raman lines of 41 crystals, half of the frequencies were within 1.6% and nine in ten within 7%, soft ones worst, but no intensity was compared with a measurement."}, "notes": ["By symmetry, the optical modes are 15A2, seen in Raman spectra alone; and 14A1 + 14B1 + 14B2, seen in both Raman and infrared spectra.", "Only a few kinds of bond are examined in naming a mode's motion, so it may also stretch others.", "The lines are at their harmonic, transverse frequencies. Stability away from Γ wasn't calculated. Intensities are areas, averaged over directions and for a mole of the formula as it's written. A relative one has the largest as 100, and is null where symmetry forbids the line. Brackets give the direction of the field that is absorbed. Only the main shares of the kinetic energy are given.", "The remaining notes are on the crystal's structure and ground state.", "The gap in r²SCAN is typically 20 to 30% too narrow, by our tests."], "caution": "Some of these results are doubtful; see the notes after them.", "values": {"infrared_active_lines": 42, "strongest_line_cm-1": 276, "its_intensity_km_per_mol": 456, "total_intensity_km_per_mol": 2798, "highest_polar_longitudinal_frequency_cm-1": 367, "lines": [{"frequency_cm-1": 45, "symmetry": "A2", "relative_intensity": null, "raman_active": true, "kinetic_energy": "La 60%, S 24%, As 16%"}, {"frequency_cm-1": 62, "symmetry": "A1 (∥ c)", "relative_intensity": 1, "raman_active": true, "kinetic_energy": "La 68%, S 20%"}, {"frequency_cm-1": 62, "symmetry": "A2", "relative_intensity": null, "raman_active": true, "kinetic_energy": "La 85%"}, {"frequency_cm-1": 67, "symmetry": "B2 (∥ b)", "relative_intensity": 0, "raman_active": true, "kinetic_energy": "La 62%, As 22%, S 17%"}, {"frequency_cm-1": 70, "symmetry": "B1 (∥ a)", "relative_intensity": 0, "raman_active": true, "kinetic_energy": "La 60%, As 21%, S 19%"}, {"frequency_cm-1": 74, "symmetry": "B2 (∥ b)", "relative_intensity": 3, "raman_active": true, "kinetic_energy": "La 74%, S 19%"}, {"frequency_cm-1": 75, "symmetry": "A1 (∥ c)", "relative_intensity": 0, "raman_active": true, "kinetic_energy": "La 35%, S 34%, As 31%", "motion": "shifts AsS₃ groups"}, {"frequency_cm-1": 79, "symmetry": "A2", "relative_intensity": null, "raman_active": true, "kinetic_energy": "As 37%, S 33%, La 30%"}, {"frequency_cm-1": 83, "symmetry": "B1 (∥ a)", "relative_intensity": 0, "raman_active": true, "kinetic_energy": "La 63%, S 35%", "motion": "stretches La–S"}, {"frequency_cm-1": 87, "symmetry": "A2", "relative_intensity": null, "raman_active": true, "kinetic_energy": "As 47%, S 35%, La 18%", "motion": "shifts AsS₃ groups"}, {"frequency_cm-1": 91, "symmetry": "A1 (∥ c)", "relative_intensity": 6, "raman_active": true, "kinetic_energy": "La 58%, S 23%, As 19%"}, {"frequency_cm-1": 98, "symmetry": "A1 (∥ c)", "relative_intensity": 15, "raman_active": true, "kinetic_energy": "La 47%, As 36%, S 17%"}, {"frequency_cm-1": 100, "symmetry": "B2 (∥ b)", "relative_intensity": 24, "raman_active": true, "kinetic_energy": "La 49%, As 33%, S 17%"}, {"frequency_cm-1": 102, "symmetry": "A2", "relative_intensity": null, "raman_active": true, "kinetic_energy": "As 40%, S 33%, La 26%"}, {"frequency_cm-1": 112, "symmetry": "B1 (∥ a)", "relative_intensity": 13, "raman_active": true, "kinetic_energy": "As 45%, La 37%, S 18%"}, {"frequency_cm-1": 120, "symmetry": "B2 (∥ b)", "relative_intensity": 0, "raman_active": true, "kinetic_energy": "As 49%, S 41%", "motion": "shifts AsS₃ groups"}, {"frequency_cm-1": 121, "symmetry": "A1 (∥ c)", "relative_intensity": 0, "raman_active": true, "kinetic_energy": "As 47%, S 38%", "motion": "shifts AsS₃ groups"}, {"frequency_cm-1": 125, "symmetry": "A2", "relative_intensity": null, "raman_active": true, "kinetic_energy": "La 48%, S 39%"}, {"frequency_cm-1": 125, "symmetry": "B1 (∥ a)", "relative_intensity": 9, "raman_active": true, "kinetic_energy": "S 43%, As 30%, La 27%", "motion": "shifts AsS₃ groups"}, {"frequency_cm-1": 129, "symmetry": "B1 (∥ a)", "relative_intensity": 2, "raman_active": true, "kinetic_energy": "As 56%, S 25%, La 18%", "motion": "shifts AsS₃ groups"}, {"frequency_cm-1": 136, "symmetry": "B2 (∥ b)", "relative_intensity": 1, "raman_active": true, "kinetic_energy": "S 38%, La 36%, As 26%"}, {"frequency_cm-1": 138, "symmetry": "A1 (∥ c)", "relative_intensity": 2, "raman_active": true, "kinetic_energy": "S 79%", "motion": "turns AsS₃ groups"}, {"frequency_cm-1": 141, "symmetry": "B1 (∥ a)", "relative_intensity": 0, "raman_active": true, "kinetic_energy": "S 72%, La 16%"}, {"frequency_cm-1": 142, "symmetry": "A2", "relative_intensity": null, "raman_active": true, "kinetic_energy": "S 57%, As 37%"}, {"frequency_cm-1": 150, "symmetry": "B2 (∥ b)", "relative_intensity": 4, "raman_active": true, "kinetic_energy": "S 78%, As 20%", "motion": "turns AsS₃ groups"}, {"frequency_cm-1": 151, "symmetry": "A2", "relative_intensity": null, "raman_active": true, "kinetic_energy": "S 78%, As 17%", "motion": "turns AsS₃ groups"}, {"frequency_cm-1": 157, "symmetry": "A1 (∥ c)", "relative_intensity": 57, "raman_active": true, "kinetic_energy": "S 77%", "motion": "stretches La–S"}, {"frequency_cm-1": 163, "symmetry": "B2 (∥ b)", "relative_intensity": 24, "raman_active": true, "kinetic_energy": "S 82%, As 17%", "motion": "stretches La–S"}, {"frequency_cm-1": 171, "symmetry": "B1 (∥ a)", "relative_intensity": 5, "raman_active": true, "kinetic_energy": "S 88%", "motion": "turns AsS₃ groups"}, {"frequency_cm-1": 172, "symmetry": "A2", "relative_intensity": null, "raman_active": true, "kinetic_energy": "S 89%", "motion": "stretches La–S"}, {"frequency_cm-1": 174, "symmetry": "A1 (∥ c)", "relative_intensity": 0, "raman_active": true, "kinetic_energy": "S 87%", "motion": "turns AsS₃ groups"}, {"frequency_cm-1": 175, "symmetry": "B1 (∥ a)", "relative_intensity": 31, "raman_active": true, "kinetic_energy": "S 81%", "motion": "stretches La–S"}, {"frequency_cm-1": 178, "symmetry": "B2 (∥ b)", "relative_intensity": 11, "raman_active": true, "kinetic_energy": "S 94%", "motion": "turns AsS₃ groups"}, {"frequency_cm-1": 180, "symmetry": "A1 (∥ c)", "relative_intensity": 6, "raman_active": true, "kinetic_energy": "S 91%", "motion": "bends AsS₃ groups"}, {"frequency_cm-1": 184, "symmetry": "A2", "relative_intensity": null, "raman_active": true, "kinetic_energy": "S 89%", "motion": "stretches La–S"}, {"frequency_cm-1": 186, "symmetry": "B2 (∥ b)", "relative_intensity": 3, "raman_active": true, "kinetic_energy": "S 74%, As 19%", "motion": "bends AsS₃ groups"}, {"frequency_cm-1": 202, "symmetry": "B1 (∥ a)", "relative_intensity": 14, "raman_active": true, "kinetic_energy": "S 88%", "motion": "bends AsS₃ groups"}, {"frequency_cm-1": 211, "symmetry": "A1 (∥ c)", "relative_intensity": 4, "raman_active": true, "kinetic_energy": "S 86%", "motion": "bends AsS₃ groups"}, {"frequency_cm-1": 221, "symmetry": "B1 (∥ a)", "relative_intensity": 0, "raman_active": true, "kinetic_energy": "S 94%", "motion": "turns AsS₃ groups"}, {"frequency_cm-1": 234, "symmetry": "B2 (∥ b)", "relative_intensity": 0, "raman_active": true, "kinetic_energy": "S 93%", "motion": "bends AsS₃ groups"}, {"frequency_cm-1": 240, "symmetry": "A2", "relative_intensity": null, "raman_active": true, "kinetic_energy": "S 92%", "motion": "bends AsS₃ groups"}, {"frequency_cm-1": 249, "symmetry": "B1 (∥ a)", "relative_intensity": 69, "raman_active": true, "kinetic_energy": "S 84%", "motion": "bends AsS₃ groups"}, {"frequency_cm-1": 251, "symmetry": "A1 (∥ c)", "relative_intensity": 0, "raman_active": true, "kinetic_energy": "S 93%", "motion": "bends AsS₃ groups"}, {"frequency_cm-1": 265, "symmetry": "B2 (∥ b)", "relative_intensity": 4, "raman_active": true, "kinetic_energy": "S 84%", "motion": "stretches La–S"}, {"frequency_cm-1": 268, "symmetry": "A2", "relative_intensity": null, "raman_active": true, "kinetic_energy": "S 90%", "motion": "stretches La–S"}, {"frequency_cm-1": 276, "symmetry": "B2 (∥ b)", "relative_intensity": 100, "raman_active": true, "kinetic_energy": "S 80%, As 19%", "motion": "stretches As–S antisymmetrically"}, {"frequency_cm-1": 278, "symmetry": "A1 (∥ c)", "relative_intensity": 23, "raman_active": true, "kinetic_energy": "S 73%, As 27%", "motion": "stretches As–S antisymmetrically"}, {"frequency_cm-1": 285, "symmetry": "B1 (∥ a)", "relative_intensity": 77, "raman_active": true, "kinetic_energy": "S 74%, As 24%", "motion": "stretches As–S"}, {"frequency_cm-1": 292, "symmetry": "A2", "relative_intensity": null, "raman_active": true, "kinetic_energy": "S 80%, As 19%", "motion": "stretches As–S antisymmetrically"}, {"frequency_cm-1": 293, "symmetry": "A2", "relative_intensity": null, "raman_active": true, "kinetic_energy": "S 71%, As 29%", "motion": "stretches As–S antisymmetrically"}, {"frequency_cm-1": 308, "symmetry": "A1 (∥ c)", "relative_intensity": 86, "raman_active": true, "kinetic_energy": "S 75%, As 25%", "motion": "stretches As–S"}, {"frequency_cm-1": 334, "symmetry": "A1 (∥ c)", "relative_intensity": 0, "raman_active": true, "kinetic_energy": "S 76%, As 24%", "motion": "stretches As–S"}, {"frequency_cm-1": 338, "symmetry": "B2 (∥ b)", "relative_intensity": 2, "raman_active": true, "kinetic_energy": "S 69%, As 30%", "motion": "stretches As–S antisymmetrically"}, {"frequency_cm-1": 338, "symmetry": "B1 (∥ a)", "relative_intensity": 3, "raman_active": true, "kinetic_energy": "S 71%, As 29%", "motion": "stretches As–S antisymmetrically"}, {"frequency_cm-1": 350, "symmetry": "A2", "relative_intensity": null, "raman_active": true, "kinetic_energy": "S 79%, As 21%", "motion": "stretches As–S"}, {"frequency_cm-1": 357, "symmetry": "B2 (∥ b)", "relative_intensity": 12, "raman_active": true, "kinetic_energy": "S 83%, As 17%", "motion": "stretches As–S symmetrically"}, {"frequency_cm-1": 363, "symmetry": "B1 (∥ a)", "relative_intensity": 0, "raman_active": true, "kinetic_energy": "S 78%, As 22%", "motion": "stretches As–S"}]}, "structure": {"cell": {"a": 7.515, "b": 6.637, "c": 9.602}, "sites": [["La", "4a", 0.1109, 0.0406, 0], ["As", "4a", 0.0415, 0.5381, 0.2138], ["S", "4a", 0.0327, 0.3591, 0.4955], ["S", "4a", 0.1695, 0.8214, 0.3019], ["S", "4a", 0.2017, 0.8502, 0.6826]], "relaxed_in": "r²SCAN", "starting_structure": "a calculated one from the Alexandria database"}, "ground_state": {"method": "r²SCAN", "program": "dft", "energy_above_hull_meV_per_atom": 39, "magnetic_order": "none"}, "notes_on_the_results": {"notes": ["The second strongest line, at 308 cm⁻¹, is 86% as strong as the strongest, so a small error could make them change places.", "The Born charges, as means over directions and each element's atoms, are 4.29 for La, 3.21 for As and −2.50 for S. A line's dipole needn't follow from the mean Born charges, since their principal values run from 2.13 to 4.26 for As and from −4.24 to −1.18 for S.", "The remaining notes are on the crystal's structure and ground state.", "Another structure of this formula, one built by analogy with a form of LaAsO₃, in space group P2_1/m, lies 33 meV per atom below the crystal."]}, "run_times": {"this_property": ["r²SCAN DFPT Γ-point phonons, permittivity and Born charges with their ground state (20 atoms, 54 k-points, further k-points of its own for the field's response): 2.1 min on 16 vCPUs (AMD EPYC)."]}}